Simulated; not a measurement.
{"formula": "Ca3ReO6", "space_group": "P2_1/c", "property": "relaxed structure and formation energy", "method": {"name": "r²SCAN", "program": "dft", "known_error": "On oxides and halides in our tests, it missed measured formation enthalpies by 0.07 eV per atom and volumes by 1% on average. Its competing phases and elements may have used any of our builds. Put on one zero, their energies agreed within 0.13 meV per atom in nine of ten, but about one magnetic run in fifty ended in another state."}, "notes": ["A learned potential took the relaxation's first steps, and DFT finished it. No distortion of lower symmetry was looked for, except any that an order of spins or orbitals brings, so the crystal may be unstable against one.", "The values with spin–orbit coupling rest on a further run, with no atom moved and the spins started along c. All the others leave it out.", "The hull is built from a list of measured and predicted phases of these elements, in the same method. Most of those were relaxed by a learned potential and then loosely by DFT, which in a few left the potential's cell as it was.", "In our tests the cohesive energies of 22 transition metals missed by 0.4 eV per atom on average, and a compound carries its elements' errors in proportion.", "A label such as Ca1 counts that element's sites, in the structure's order.", "The formation energy is relative to fcc Ca, hcp Re and O₂ molecules.", "A real form can lie above another if it is made at high pressure or temperature. DFT can also misrank two forms, as r²SCAN puts rutile above anatase, and hcp Co above bcc.", "Its gap is called direct or indirect in the zone of the magnetic cell, which is twice as large as the crystal's primitive cell and folds its bands.", "The magnetic orders were compared without spin–orbit coupling, which is strong on Re, and can change which is lowest.", "r²SCAN can choose the wrong magnetic order, or give one to a crystal that really has none."], "caution": "Some of these results are doubtful; see the notes after them.", "values": {"formation_energy_eV_per_atom": -2.753, "energy_above_hull_meV_per_atom": 6, "cohesive_energy_eV_per_atom": 5.84, "band_gap_eV": 0.19, "gap_is_direct": false, "least_direct_gap_eV": 0.26, "density_g_per_cm3": 5.23, "volume_Å3_per_atom": 12.77, "magnetic_order": "antiferromagnetic", "kind_of_order_is_decided_in_this_method": false, "net_moment_μB_per_formula_unit": 0.0, "formation_energy_with_spin_orbit_eV_per_atom": -2.75, "band_gap_with_spin_orbit_eV": 0.16, "dimensions_of_bonding": 3, "is_polar": false, "nearest_neighbours_Å": {"Re–O": 1.87, "Ca–O": 2.29}, "neighbours": {"Ca1": "6 O (4 at 2.29 and 2 at 2.30 Å) [CaO₆ octahedron, angles 84 to 96°]", "Ca2": "8 O at 2.30 to 2.93 Å [1 more O at 3.37 Å]", "Re": "6 O (2 at 1.87, 2 at 1.94 and 2 at 1.95 Å) [ReO₆ octahedron]", "O1": "1 Re at 1.94 Å and 3 Ca (1 at 2.29, 1 at 2.30 and 1 at 2.36 Å)", "O2": "1 Re at 1.87 Å and 4 Ca (2 at 2.29 to 2.36 and 2 at 2.73 to 2.75 Å)", "O3": "1 Re at 1.95 Å and 4 Ca (3 at 2.30 to 2.57 and 1 at 2.93 Å)"}, "shortest_distances_of_other_pairs_Å": {"Ca–Ca": 3.23, "Ca–Re": 3.27}, "lowest_mixture_of_other_formulas": [{"formula": "Ca11Re4O24", "space_group": "I4_1", "share_of_atoms": 0.9, "formation_energy_eV_per_atom": -2.725, "structure_is_from": "the Materials Project"}, {"formula": "CaO", "space_group": "Fm-3m", "share_of_atoms": 0.092, "formation_energy_eV_per_atom": -3.219, "structure_is_from": "the Materials Project"}, {"formula": "Re", "share_of_atoms": 0.008}], "energy_above_that_mixture_meV_per_atom": -3}, "structure": {"cell": {"a": 5.496, "b": 5.809, "c": 9.677, "beta": 124.21}, "sites": [["Ca", "2a", 0, 0, 0], ["Ca", "4e", 0.2597, 0.0598, 0.7464], ["Re", "2d", 0.5, 0, 0.5], ["O", "4e", 0.1606, 0.0543, 0.2737], ["O", "4e", 0.2641, 0.6701, 0.0464], ["O", "4e", 0.4028, 0.2208, 0.071]], "relaxed_in": "r²SCAN", "before_relaxation": {"source": "a calculated one from the Materials Project", "space_group": "P2_1/c", "cell": {"a": 5.516, "b": 5.831, "c": 9.699, "beta": 124.22}, "sites": [["Ca", "2a", 0, 0, 0], ["Ca", "4e", 0.2611, 0.0608, 0.7466], ["Re", "2d", 0.5, 0, 0.5], ["O", "4e", 0.1586, 0.0546, 0.2735], ["O", "4e", 0.2648, 0.6714, 0.0476], ["O", "4e", 0.4028, 0.2207, 0.0717]]}}, "notes_on_the_results": {"notes": ["Through its 6 O, Ca1 shares faces with 2 Ca, edges with 4 Ca, and corners with 2 Ca (Ca–O–Ca 110°) and 6 Re. Through its 8 O, Ca2 shares faces with 1 Ca and 1 Re, edges with 6 Ca and 2 Re, and corners with 7 Ca and 1 Re. Through its 6 O, Re shares faces with 2 Ca, edges with 4 Ca, and corners with 8 Ca.", "The crystal lies 6 meV per atom above another structure of this formula, one from OQMD in space group R-3. That structure has a formation energy of −2.759 eV per atom and 13.8 Å³ per atom, and is listed with 20 atoms in its primitive cell. On its own mesh of k-points, that structure's gap is 0.3 eV in r²SCAN (a full calculation may find another magnetic order, and a gap that differs by about 1 eV).", "The relaxed crystal is itself among the listed phases, one from the Materials Project, and the Materials Project or the COD lists a sample in its space group.", "The magnetic order is undecided, since the lowest states are too close to rank with confidence.", "The gap depends on the order: in r²SCAN and on the same k-points, another state, with a net moment of 1.0 μB per formula unit, has no gap.", "Spin–orbit coupling changes the gap by at most a third, and on average narrows the direct gaps by under a third of the least one, so the bands are taken not to be inverted by it. Its band edges weren't searched for again with spin–orbit coupling, so its gap with that may be too wide.", "Without a U, the gap in r²SCAN of a compound with moments on an open d shell can be several times too narrow."]}, "run_times": {"relaxation_and_ground_state": ["r²SCAN single point, 2 runs (20 atoms): 16 s (96 k-points, light settings) and 24 s (36 k-points, spin-polarised) on 4 vCPUs (AMD EPYC).", "r²SCAN single point, 14 runs (spin-polarised): from 11 s (20 atoms, 96 k-points, light settings) to 50 s (40 atoms, 180 k-points) on 16 vCPUs, summing to 6.5 min.", "r²SCAN relaxation (20 atoms, 150 k-points, spin-polarised, 10 steps): 49 s on 16 vCPUs (AMD EPYC).", "r²SCAN single point with band energies, 4 runs (40 atoms, spin-polarised): from 23 s (32 k-points, bands at 15 k-points) to 2.0 min (180 k-points, bands at 109 k-points) on 16 vCPUs (AMD EPYC), summing to 4.6 min.", "r²SCAN+SOC single point with band energies (40 atoms, 32 k-points, bands at 15 k-points): 8.6 min on 16 vCPUs (AMD EPYC).", "Together these used 5.5 vCPU-hours."]}}